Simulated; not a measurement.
{"formula": "BaSr2WO6", "space_group": "P2_1/c", "property": "electric field gradients and quadrupole couplings", "method": {"name": "r²SCAN", "program": "dft", "known_error": "In our tests on 74 crystals, 83 quadrupole couplings of various elements lay typically 10% from the measured ones, and within 25% four times in five, though small ones can be far off."}, "notes": ["The gradients are for atoms at rest. Vzz is the tensor's principal value of largest size. A coupling is the size of eQVzz/h, for the isotope's tabulated quadrupole moment Q (Stone, IAEA, INDC(NDS)-0833, 2021). A site's number counts its element's sites in the structure's order.", "Spin–orbit coupling is left out, which can move the gradients at and beside W. In our tests it moved some heavy elements' by next to nothing, and Bi's in Bi₂Se₃ by over half.", "We haven't compared a gradient at W with measurement, so the known error doesn't cover it.", "The remaining notes are on the crystal's structure and ground state.", "In a wide-gap oxide of Ti, V, Nb, Ta, Mo or W, the gap in r²SCAN is typically 0 to 15% below the measured edge of absorption, by our tests."], "caution": "Some of these results are doubtful; see the notes after them.", "values": {"sites": {"Ba": {"Vzz_1e21_V_per_m2": -16.3, "asymmetry": 0.35, "isotope": "137Ba", "quadrupole_coupling_size_MHz": 93.1, "highest_NQR_line_MHz": 47.5}, "Sr": {"Vzz_1e21_V_per_m2": -6.6, "asymmetry": 0.88, "isotope": "87Sr", "quadrupole_coupling_size_MHz": 48.7, "highest_NQR_line_MHz": 7.58}, "W": {"Vzz_1e21_V_per_m2": -6.98, "asymmetry": 0.93}, "O1": {"Vzz_1e21_V_per_m2": 1.21, "asymmetry": 0.91, "Vzz_axis": "at 68° to its shortest bond (to W)", "isotope": "17O", "quadrupole_coupling_size_MHz": 0.75, "highest_NQR_line_MHz": 0.201}, "O2": {"Vzz_1e21_V_per_m2": -1.61, "asymmetry": 0.5, "Vzz_axis": "at 88° to its shortest bond (to W)", "isotope": "17O", "quadrupole_coupling_size_MHz": 0.998, "highest_NQR_line_MHz": 0.287}, "O3": {"Vzz_1e21_V_per_m2": 1.06, "asymmetry": 0.35, "Vzz_axis": "towards a neighbouring W", "isotope": "17O", "quadrupole_coupling_size_MHz": 0.654, "highest_NQR_line_MHz": 0.192}}}, "structure": {"cell": {"a": 5.848, "b": 6.309, "c": 10.252, "beta": 123.88}, "sites": [["Ba", "2a", 0, 0, 0], ["Sr", "4e", 0.2207, 0.0464, 0.733], ["W", "2d", 0.5, 0, 0.5], ["O", "4e", 0.1896, 0.1566, 0.4663], ["O", "4e", 0.262, 0.7477, 0.909], ["O", "4e", 0.4103, 0.0842, 0.295]], "relaxed_in": "r²SCAN", "starting_structure": "a calculated one from the Alexandria database"}, "ground_state": {"method": "r²SCAN", "program": "dft", "energy_above_hull_meV_per_atom": 77, "magnetic_order": "none"}, "notes_on_the_results": {"notes": ["By Löwdin's projections, O1's p orbital along the axis of Vzz holds 1.64 electrons, and the two across it 1.65 each on average; O2's p orbital along the axis of Vzz holds 1.68 electrons, and the two across it 1.64 each on average; O3's p orbital along the axis of Vzz holds 1.63 electrons, and the two across it 1.66 each on average. These counts move charge from anions to cations, so they compare only between sites with like neighbours, and to about 0.03 electron. In our tests an imbalance of under 0.2 electron followed the gradient poorly.", "Where the asymmetry is near 1, Vzz's sign and axis say little."]}, "run_times": {"this_property": ["r²SCAN single point with electric field gradients (20 atoms, 126 k-points): 10 s on 16 vCPUs (AMD EPYC).", "r²SCAN single point (20 atoms, 126 k-points): 15 s on 16 vCPUs (AMD EPYC).", "Together these used 6.7 vCPU-minutes."]}}